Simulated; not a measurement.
{"formula": "Ba2La2Cu2Ti2O11", "space_group": "P4/mmm", "property": "dielectric response", "method": {"name": "r²SCAN finite displacements for the vibrations and the Born charges, by forces and Berry phases, and HSE06 perturbation theory for the electronic permittivity, at 0 K, in its magnetic order", "program": "dft", "known_error": "In our tests of this method on magnetic insulators in which HSE06 gave a value, most of them with a U, the electronic permittivity was typically 5% from the measured one (12 crystals, whose mean errors reached 10%), and the static one typically 7% (15, many measured at room temperature, whose mean errors reached 21%)."}, "notes": ["Perturbation theory here doesn't take r²SCAN with spin, so the electronic permittivity is HSE06's, on the same structure.", "The indices and the reflectance, at normal incidence, hold well below the gap and above the vibrations, and the polarisability is by Clausius and Mossotti's relation. A single permittivity is a mean over directions, and the single index and the reflectance follow from the mean electronic permittivity. The principal indices are listed lowest first, and the birefringence is their spread.", "Tensors have x along a and y in the plane of a and b, and a Born tensor is that of the atom at its site's listed position, with a row for each direction of the field. An element's sites are numbered in the structure's order.", "The listed frequencies are harmonic, at Γ and transverse, with each degenerate set given once. Stability away from Γ wasn't calculated.", "The remaining notes are on the crystal's structure and ground state.", "r²SCAN can choose the wrong magnetic order, or give one to a crystal that really has none."], "caution": "Some of these results are doubtful; see the notes after them.", "values": {"static_permittivity": null, "electronic_permittivity": 5.0, "ionic_permittivity": null, "refractive_index": 2.24, "principal_refractive_indices": [2.155, 2.275, 2.275], "birefringence": 0.12, "reflectance_below_the_gap": 0.146, "electronic_polarisability_Å3_per_formula_unit": 33.4, "static_permittivity_tensor": null, "electronic_permittivity_tensor": [[5.18, 0, 0], [0, 5.18, 0], [0, 0, 4.65]], "born_charges_e": [{"site": "Ba", "mean": 2.91, "tensor": [[2.78, 0, 0], [0, 2.78, 0], [0, 0, 3.17]]}, {"site": "La1", "mean": 4.13, "tensor": [[4.39, 0, 0], [0, 4.39, 0], [0, 0, 3.6]]}, {"site": "La2", "mean": 4.11, "tensor": [[3.96, 0, 0], [0, 3.96, 0], [0, 0, 4.4]]}, {"site": "Cu", "mean": 2.1, "tensor": [[2.52, 0, 0], [0, 2.52, 0], [0, 0, 1.26]]}, {"site": "Ti", "mean": 6.13, "tensor": [[6.34, 0, 0], [0, 6.34, 0], [0, 0, 5.7]]}, {"site": "O1", "mean": -3.08, "tensor": [[-2.54, 0, 0], [0, -2.54, 0], [0, 0, -4.15]]}, {"site": "O2", "mean": -2.8, "tensor": [[-2.05, 0, 0], [0, -2.05, 0], [0, 0, -4.28]]}, {"site": "O3", "mean": -3.05, "tensor": [[-5.11, 0, 0], [0, -2.2, 0], [0, 0, -1.83]]}, {"site": "O4", "mean": -2.42, "tensor": [[-3.04, 0, 0], [0, -2.15, 0], [0, 0, -2.05]]}], "infrared_active_frequencies_cm-1": [22, 70, 86, 94, 122, 156, 163, 182, 194, 226, 297, 305, 328, 468, 513, 540, 607, 691], "permittivity_that_each_adds": null, "other_optical_frequencies_cm-1": [64, 118, 136, 139, 145, 184, 213, 225, 265, 269, 287, 298, 351, 422, 490, 511, 517, 747], "highest_polar_longitudinal_frequency_cm-1": 760}, "structure": {"cell": {"a": 3.926, "c": 15.903}, "sites": [["Ba", "2g", 0, 0, 0.2657], ["La", "1a", 0, 0, 0], ["La", "1b", 0, 0, 0.5], ["Cu", "2h", 0.5, 0.5, 0.3898], ["Ti", "2h", 0.5, 0.5, 0.1274], ["O", "1c", 0.5, 0.5, 0], ["O", "2h", 0.5, 0.5, 0.2429], ["O", "4i", 0, 0.5, 0.1152], ["O", "4i", 0, 0.5, 0.4004]], "relaxed_in": "r²SCAN", "starting_structure": "a calculated one from the Materials Project"}, "ground_state": {"method": "r²SCAN", "program": "dft", "energy_above_hull_meV_per_atom": 0, "magnetic_order": "antiferromagnetic"}, "notes_on_the_results": {"notes": ["Those differ slightly, which adds to the error of any difference between the runs, and can by itself fail a check.", "The static permittivity is too unsure to count as a result. A polar vibration, at 22 cm⁻¹, is too near zero to tell whether the crystal would distort, since for such a vibration a real frequency under 29 cm⁻¹ can't be told from an imaginary one. As calculated, the static permittivity would be 1065 in the plane of a and b and 29.0 along c, with a mean of 720. The polar vibrations' mean frequency, weighted by what each adds and taken over inverse squares, is only roughly 23 cm⁻¹.", "The lowest optical vibration's kinetic energy is 62% La and 27% O, and the highest one's 73% O and 26% Ti.", "Where the gap without exact exchange is narrow or closed, as it is here, HSE06's electronic permittivity can be far off.", "Whether it has a gap depends on its magnetic state, since it is a metal in at least one other that was tried.", "The structure's symmetry forbids piezoelectricity.", "For comparison, the crystal was relaxed again and calculated wholly in PBEsol, with a U of 7 eV on Cu. Its volume there is 1.6% smaller. Its gap on the k-mesh is then 0.82 eV. That gives a mean electronic permittivity of 6.71 and no firm static one, with the lowest vibration at 29i cm⁻¹. That relaxation, and any run in PBEsol with phonons or Berry phases, count in this record's times, but not in its values.", "The remaining notes are on the crystal's structure and ground state.", "Without a U, the gap in r²SCAN of a compound with moments on an open d shell can be several times too narrow."]}, "run_times": {"this_property": ["r²SCAN finite-difference Γ-point phonons with their ground state (38 atoms, 50 k-points, spin-polarised): 7.0 min on 16 vCPUs (AMD EPYC).", "r²SCAN single point with Berry-phase polarisation, 25 runs (38 atoms, 147 k-points, spin-polarised): 12 s to 3.8 min each on 16 vCPUs, summing to 37 min.", "HSE06 single point (38 atoms, 16 k-points, spin-polarised): 31 s on 16 vCPUs (AMD EPYC).", "HSE06 DFPT permittivity and Born charges with their ground state (38 atoms, 16 k-points, further k-points of its own for the field's response, spin-polarised): 13 min on 32 vCPUs (Intel Xeon).", "r²SCAN finite-difference Γ-point phonons with their ground state (38 atoms, 196 k-points, spin-polarised): 2.7 h on 16 vCPUs (Intel Xeon).", "PBEsol+U single point, 2 runs (38 atoms, 16 k-points, spin-polarised): 20 to 23 s each on 4 vCPUs (AMD EPYC).", "PBEsol+U single point, 2 runs (38 atoms, spin-polarised): 14 s (100 k-points) and 20 s (128 k-points) on 16 vCPUs (AMD EPYC).", "PBEsol+U search for the lowest filling of the orbitals (38 atoms, 9 k-points, spin-polarised, light settings): 18 s on 4 vCPUs (AMD EPYC).", "PBEsol+U relaxation (38 atoms, 36 k-points, spin-polarised, 7 steps): 23 s on 16 vCPUs (AMD EPYC).", "PBEsol+U single point with band energies, 3 runs (38 atoms, 100 k-points, spin-polarised): from 19 s (bands at 7 k-points) to 41 s (bands at 42 k-points) on 16 vCPUs (AMD EPYC), summing to 80 s.", "PBEsol+U DFPT Γ-point phonons, permittivity and Born charges with their ground state (38 atoms, 50 k-points, further k-points of its own for the field's response, spin-polarised): 4.2 min on 16 vCPUs (AMD EPYC).", "PBEsol+U DFPT Γ-point phonons with their ground state (38 atoms, 196 k-points, spin-polarised): 9.9 min on 16 vCPUs (AMD EPYC).", "Together these used 66 vCPU-hours."]}}